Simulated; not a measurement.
{"formula": "Cu2NiO4", "space_group": "Fdd2", "property": "magnetic ground state among collinear orders", "method": {"name": "r²SCAN+U (U = 3 eV on Cu and 2.4 eV on Ni)", "program": "dft", "known_error": "On oxides and halides with a U in our tests, it told rightly whether a magnet has a net moment or is an antiferromagnet in 158 of 184, missed measured ordered moments by 0.3 μB on average, and gave an order to 10 of 11 that really have none. Its competing phases and elements may have used one too. Put on one zero, their energies agreed within 0.13 meV per atom in nine of ten, but about one magnetic run in fifty ended in another state."}, "notes": ["The moments are spins alone, and a site's is that within a sphere whose radius is about 0.4 of its atom's shortest bond.", "A label such as O1 counts that element's sites, in the structure's order.", "In our tests on oxides of divalent Mn or Ni, the gap in r²SCAN with a U was mostly too narrow, by up to 1.8 eV.", "With a U, an order of the d orbitals can distort a crystal far more than it really does."], "caution": "Some of these results are doubtful; see the notes after them.", "structure": {"cell": {"a": 8.189, "b": 10.586, "c": 6.598}, "sites": [["Cu", "16b", 0.093, 0.1166, 0], ["Ni", "8a", 0, 0, 0.4476], ["O", "16b", 0.0679, 0.1235, 0.7214], ["O", "16b", 0.1211, 0.1244, 0.2718]], "relaxed_in": "r²SCAN+U (U = 3 eV on Cu and 2.4 eV on Ni)", "starting_structure": "a calculated one from the Alexandria database"}, "values": {"magnetic_order": "antiferromagnetic", "kind_of_order_is_decided_in_this_method": true, "net_moment_μB_per_formula_unit": 0.0, "site_moments_μB": {"Ni": [1.65, -1.65], "O1": 0.0, "O2": [0.03, -0.03]}, "list_of_orders": [{"order": "the ground state's order (spins opposed in 3/4 of the Ni–Ni pairs at 3.73 Å, half at 5.26 Å and half at 6.24 Å)", "energy_meV_per_magnetic_atom": -9.3}, {"order": "spins opposed in all of the Ni–Ni pairs at 3.73 Å, none at 5.26 Å and none at 6.24 Å", "energy_meV_per_magnetic_atom": -5.2}, {"order": "spins opposed in half of the Ni–Ni pairs at 3.73 Å, none at 5.26 Å and all at 6.24 Å", "energy_meV_per_magnetic_atom": -4.3}, {"order": "spins opposed in half of the Ni–Ni pairs at 3.73 Å, all at 5.26 Å and none at 6.24 Å", "energy_meV_per_magnetic_atom": -3.2}, {"order": "parallel spins", "energy_meV_per_magnetic_atom": 0}]}, "ground_state": {"method": "r²SCAN+U", "program": "dft", "energy_above_hull_meV_per_atom": 126}, "notes_on_the_results": {"notes": ["By their coarse meshes of k-points, the list's energies can be several meV off.", "The crystal's relaxation began in space group I4_1/amd with 14 atoms in the primitive cell, and didn't keep that symmetry.", "Spins are opposed in 3/4 of the Ni–Ni pairs at 3.73 Å and in half at 5.26 Å. The spins form (1 1 −1) layers 1.2 to 3.5 Å apart, two up and two down. In the usual tetragonal axes of the undistorted crystal, they are (101) layers.", "This is the lowest state found from 13 collinear starts. The list's distances and energies, per Ni, are from rougher runs with fewer k-points, on the structure relaxed from parallel spins. With the two compared states relaxed and with the full k-points, this state lies 9.6 meV per Ni below parallel spins. The list leaves out further states, from −1.8 up.", "The electrons with a U may settle in several states, and this is the lowest that a search found in this cell. The orbitals with a U have less symmetry than the starting structure, and the atoms were free to follow. A run that starts from free atoms' orbitals, with high parallel spins, ends instead in a metal. That lies 53 meV per atom above the lowest state that a search of the orbitals finds, with both on a starting guess that a learned potential had relaxed and DFT hadn't."]}}